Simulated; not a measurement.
{"formula": "Li2PbCdF8", "space_group": "Cmmm", "property": "band gap", "method": {"name": "HSE06, without phonons or spin–orbit coupling, but for the values that name the coupling", "program": "dft", "known_error": "In our tests on 31 oxides and halides of Zn, Cd, Ga, In, Ge, Sn or Sb, HSE06's gap was nearly always narrower than the measured one, by 0.55 eV on average."}, "notes": ["HSE06's band edges were sought on its k-mesh, at points where the ground state's bands lie at or near their edges, and where its own levels pointed to a narrower gap. So a place that symmetry doesn't fix is usually taken from those bands, and is only rough.", "The change that spin–orbit coupling makes to the gap is from HSE06 made self-consistent with it.", "Coordinates of k are in the reciprocal axes of the conventional cell."], "values": {"band_gap_eV": 3.96, "gap_type": "indirect", "valence_top_at": "near k = (0, 0.5, 0.5)", "conduction_bottom_at": "Γ", "least_direct_gap_eV": 4.57, "least_direct_gap_at": "near k = (0, 0.25, 0)", "band_gap_with_spin_orbit_eV": 3.98, "least_direct_gap_with_spin_orbit_eV": 4.6}, "structure": {"cell": {"a": 6.506, "b": 6.797, "c": 6.981}, "sites": [["Li", "4k", 0, 0, 0.2952], ["Pb", "2b", 0.5, 0, 0], ["Cd", "2c", 0.5, 0, 0.5], ["F", "4i", 0, 0.2014, 0], ["F", "4j", 0, 0.1887, 0.5], ["F", "8o", 0.291, 0, 0.2312]], "relaxed_in": "r²SCAN", "starting_structure": "a calculated one from the Alexandria database"}, "ground_state": {"method": "r²SCAN", "program": "dft", "energy_above_hull_meV_per_atom": 73, "band_gap_eV": 2.65, "band_gap_with_spin_orbit_eV": 2.67, "magnetic_order": "none"}, "run_times": {"this_property": ["HSE06 single point with band energies, 2 runs (12 atoms, bands at 1 k-point): 14 s (64 k-points) and 14 s (32 k-points) on 16 vCPUs (Intel Xeon).", "HSE06+SOC single point with band energies (12 atoms, 32 k-points, bands at 1 k-point): 61 s on 16 vCPUs (Intel Xeon).", "Together these used 24 vCPU-minutes."]}}